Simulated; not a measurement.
{"formula": "Tm", "space_group": "P6_3/mmc", "property": "electric field gradients and quadrupole couplings", "method": {"name": "r²SCAN", "program": "our DFT code", "known_error": "In our tests on 74 crystals, none a known magnet or with a U, 83 quadrupole couplings lay typically 10% from the measured ones, but small ones can be far off, and in four salts with nearly degenerate d orbitals Fe's Mössbauer splittings were mostly 1.6 to 3 times too large."}, "notes": ["The gradients are for atoms at rest. Vzz is the tensor's principal value of largest size, in 10²¹ V/m², and η its asymmetry.", "The gradients are those of the magnetic state, whose order, uneven filling of the orbitals or slight distortion can give a site a gradient or an asymmetry that the structure's symmetry forbids.", "In our tests on five metals of lanthanides with 4f in the core, each relaxed in both codes, our DFT code's and VASP's gradients at atoms other than the lanthanide and Pt differed by up to a quarter, and small ones and their asymmetries by more.", "The remaining notes are on the crystal's structure and ground state.", "Tm is calculated as trivalent, with its 4f electrons held in the core, so their moment and levels are left out. Its PAW file is pslibrary's, regenerated with an added f projector that was set by agreement with VASP.", "r²SCAN can give a metal moments that are too large, or that the real one lacks, and can choose the wrong order."], "structure": {"cell": {"a": 3.529, "c": 5.669}, "sites": [["Tm", "2c", "1/3", "2/3", 0.25]], "relaxed_in": "r²SCAN", "starting_structure": "a measured one from the Crystallography Open Database"}, "values": {"sites": null}, "ground_state": {"method": "r²SCAN", "program": "our DFT code", "energy_above_hull_meV_per_atom": 0, "magnetic_order_without_4f_moments": "ferromagnetic"}, "notes_on_the_results": {"notes": ["At Tm, Vzz = +2.44 along c and η = 0.", "Nothing at Tm counts as a value, since the 4f electrons are frozen as a round shell, which leaves out their own gradient."]}, "run_times": {"this_property": ["Our DFT code, r²SCAN single point with electric field gradients (2 atoms, 20,480 k-points, spin-polarised): 26 s on 16 vCPUs (AMD EPYC).", "Our DFT code, r²SCAN single point with electric field gradients (2 atoms, 7,935 k-points, spin-polarised): 40 s on 4 vCPUs (AMD EPYC).", "Together these used 9.6 vCPU-minutes."]}}